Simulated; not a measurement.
{"formula": "RbCuMnBr6", "space_group": "C2", "property": "effective masses", "method": {"name": "r²SCAN+U+rVV10 without spin–orbit coupling or phonons, as the bare bands' conductivity masses, averaged over each edge's carriers at 300 K", "program": "The DFT code and BoltzTraP2 26.3.1"}, "notes": ["A carrier's mass is the harmonic mean over directions.", "The distance to the next band is the least at one k-point, among the states within 0.1 eV of the edge.", "The moments are held in their order, which a real crystal may have lost at 300 K. Another order, even of nearly the same energy, can halve or double a heavy mass.", "Values are capped at 50 mₑ. A heavier mass is only rough, and the interpolation's noise can make it far too light.", "These masses can depend strongly on the U, and with the same U two codes differed by a quarter in one of our tests. Real carriers in such a crystal may hop as small polarons, which are left out.", "The remaining notes are on the crystal's structure and ground state.", "r²SCAN binds monovalent Cu in halides too weakly against divalent Cu and the metal, by 0.3 to 0.5 eV for each Cu atom in our tests against measurement. So it makes the real CuCl, CuBr and CuI unstable, and halides with less Cu too stable.", "r²SCAN+U+rVV10 can choose the wrong magnetic order, or give one to a crystal that really has none."], "caution": "Some of these results are doubtful; see the notes after them.", "structure": {"cell": {"a": 7.252, "b": 10.765, "c": 7.51, "beta": 97.16}, "sites": [["Rb", "2a", 0, 0, 0], ["Cu", "2b", 0, 0.6988, 0.5], ["Mn", "2b", 0, 0.3532, 0.5], ["Br", "4c", 0.1193, 0.5316, 0.7011], ["Br", "4c", 0.1702, 0.209, 0.716], ["Br", "4c", 0.1853, 0.8459, 0.6811]], "relaxed_in": "r²SCAN+U+rVV10 (U = 1.7 eV on Mn)", "starting_structure": "a calculated one from the Alexandria database"}, "values": {"electron_mass_mₑ": 2.7, "electron_masses_by_direction_mₑ": {"along b": 0.93, "at 17° from the normal to the bc plane": 39, "at 17° from c": "over 50"}, "electron_density_of_states_mass_mₑ": 6.9, "effective_density_of_conduction_states_at_300_K_per_cm3": 4.6e+20, "distance_to_the_next_conduction_band_of_its_spin_eV": 0.42, "hole_mass_mₑ": 14, "hole_masses_by_direction_mₑ": {"along b": 9.1, "at 11° from [101]": 12, "at 13° from [10−1]": 36}, "hole_density_of_states_mass_mₑ": 10, "effective_density_of_valence_states_at_300_K_per_cm3": 8.5e+20, "distance_to_the_next_valence_band_of_its_spin_eV": 0.0}, "ground_state": {"method": "r²SCAN+U+rVV10", "program": "dft", "energy_above_hull_meV_per_atom": 83, "magnetic_order": "antiferromagnetic", "kind_of_order_is_decided_in_this_method": false}, "notes_on_the_results": {"notes": ["Electrons: 0.93 mₑ along b, 38.8 at 17° from the normal to the bc plane and 83 at 17° from c, with a harmonic mean of 2.71. Their density-of-states mass, with all bands and valleys, is 6.91 mₑ. At the edge's own wavevector, the next band of its spin lies 0.51 eV higher. Among the states within 0.1 eV of the edge, that vertical distance falls to about 0.42 eV.", "The gap of these bands, 0.44 eV, is well under HSE06's, 1.30, but HSE06 can overstate the gaps of such compounds, so either may be the nearer.", "The real crystal may be a metal, without these band edges.", "The magnetic cell is twice as large as the crystal's primitive cell. That folds the bands, so the next band can be the same one, brought from another wavevector.", "The remaining notes are on the crystal's structure and ground state.", "The crystal's relaxation began in space group P1 with 9 atoms in the primitive cell, and ended within 0.03 Å of the higher symmetry of space group C2.", "Started from a learned potential's guess instead, DFT relaxes the crystal into another form, with space group P1 and 28.97 Å³ per atom, which is 6 meV per atom lower, and which the energy above the hull doesn't count.", "The magnetic order is undecided, since the lowest states are too close to rank with confidence.", "The crystal has moments on Cu, which has no U, and in our tests on such compounds the gap in r²SCAN+U+rVV10 was typically a third of HSE06's."], "on_the_method": {"known_error": "We have no test on magnets or on bands as narrow as its holes', whose masses depend strongly on the functional and the U, and whose real carriers often hop as small polarons."}}, "run_times": {"this_property": ["r²SCAN+U+rVV10 single point with band energies, 6 runs (18 atoms, 72 k-points, spin-polarised): from 33 s (bands at 1 k-point) to 4.2 min (bands at 320 k-points) on 16 vCPUs (Intel Xeon), summing to 15 min.", "BoltzTraP2, band interpolation and Boltzmann transport (18 atoms, 16 bands, 581 irreducible k-points): 10 s on 4 vCPUs (AMD EPYC).", "Together these used 3.9 vCPU-hours."]}}